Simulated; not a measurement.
{"material": "amorphous SiO₂/largely crystalline HfO₂ with an oxide layer of Ca, at 3.6×10¹⁴ cations/cm²", "family": "thinner and thicker dipole layers between amorphous silica and largely crystalline hafnia", "design": {"dopant": "Ca", "codopant": null, "share": 50, "cations": 4}, "added_cations_1e14_per_cm2": {"Ca": 3.63}, "method": "Learned potentials made this structure. NEP89 quenched the two films, and PET-MAD relaxed them, and then, with every mass set to 25 u, melted the middle of the stack at 5000 K, held it at 3200 K for 4.5 ps, cooled it to 1400 K in 9 ps and then to 100 K, and relaxed it. r²SCAN at 500 eV (PAW, Γ point, dipole correction) then relaxed it for up to 12 steps, towards 0.12 eV/Å. Atoms tagged 0 stayed where the potentials put them, and those tagged 2 moved as one body. The undoped stacks' and crystalline oxides' values were calculated beforehand in the DFT code, with the same PAW files. A threshold shift is the vacuum step of a blank, which is the same stack with a layer of HfO₂, less this stack's. The blank's layer has as many cations as this one. What HSE06 adds to the blank is taken from a blank with eight. No cell was tested for whether bonds still join the silica to the hafnia.", "check_against_measurements": "At this dose the method failed its check. With La, Al and Y, mean shifts from the blank were 0.165 V off, where predicting no shift gives 0.166, though the three came out in the measured order. From the stack with no layer, which wasn't the check's zero, they were 0.05 V off. The measured values were interpolated or scaled from other doses, and the other elements and quantities are unchecked at this one. No measured shift was compared for Ca.", "limits": "There is no silicon channel, gate metal or fixed charge, and the layer was put at the interface by hand. The potentials have no explicit long-range electrostatics. PET-MAD's energies favour large dipoles more than r²SCAN's do, so it probably exaggerates differences between layers. The slab's free faces can set its gap. The melt's height is fixed by an assumed volume for each oxide, which the added thickness mostly repeats.", "note": "This is one small glass. Its step scatters from glass to glass by 0.6 to 1.2 V, depending on the layer, so only the mean of many is a prediction. A state's shares are as the DFT code divides it among the atoms, and another division would give other shares.", "zero_of_the_shifts": "The blank only adds HfO₂ to HfO₂, which should shift nothing, yet its vacuum step lies 0.21 ± 0.05 V from that of the stack with no layer, for an unknown cause. So the zero of these shifts is unsure by about that much, and those from the blank were mostly more negative than the measured ones.", "threshold_shift_of_all_cells_V": {"mean": -0.455, "standard_error": 0.08, "cells": 128, "mean_from_the_stack_with_no_layer": -0.241}, "r2SCAN": {"vacuum_step_hafnia_less_silica_eV": -0.482, "slab_gap_eV": 4.311, "highest_filled_state_shares": {"O": 0.95, "Si": 0.0, "Hf": 0.05, "Ca": 0.0}, "lowest_empty_state_shares": {"O": 0.46, "Si": 0.03, "Hf": 0.46, "Ca": 0.05}, "threshold_shift_V": -1.37, "largest_force_left_eV_per_angstrom": 0.746, "dopants": {"Ca": {"effective_coordination_number": 5.0, "oxygen_bond_angstrom": 2.329, "share_of_its_oxygens_on_Si": 0.6, "share_of_its_oxygens_on_Hf": 0.6}}, "Si_O_Si_bridges": 44, "oxygens_on_one_Si": 8, "O_O_bonds": 0}, "structure_from_the_learned_potentials": {"cell_angstrom": [10.5, 10.5, 27.0], "elements": "O O O O Si O Si O O O O O Si O O Si Si Si O Si Si O O O Si O Si O O Si O O O Si O O O O O Si Si O O Si O O O O O Si Si O O O O O O Si Si O Si O O O Si Si O O Si O O Si O O Hf Hf O O O O O O O O O Hf Hf O Hf O Hf Hf Hf Hf O O Hf O Hf O O O O O O O O Hf Hf O Hf Hf Hf O O O Hf O O O O O O Hf O Hf O O O O O O Hf Hf O O O Hf O O O O Hf Hf Ca O Ca Ca O O O Ca", "tags": "10110000110111101011100100001110110111110001000101110100000011100101001011211212112221121211122221221211121222221122222121121111121221211112221211111111", "positions_angstrom": [[3.283, 7.891, 10.341], [8.443, 6.073, 7.8], [5.947, 4.182, 11.683], [5.424, 0.456, 12.19], [9.724, 2.888, 8.281], [2.887, 0.908, 7.986], [4.263, 3.494, 6.954], [10.034, 6.24, 5.79], [0.811, 9.05, 10.116], [7.697, 0.792, 15.7], [4.219, 4.968, 6.287], [9.15, 6.258, 10.525], [3.43, 1.814, 9.184], [5.523, 6.459, 10.329], [2.264, 5.863, 13.156], [7.697, 0.242, 5.811], [1.776, 2.226, 11.682], [8.454, 5.959, 6.167], [8.474, 0.67, 12.007], [2.089, 5.313, 11.638], [5.929, 5.849, 11.865], [3.634, 6.554, 8.148], [2.22, 6.694, 5.984], [0.263, 1.641, 11.83], [1.938, 1.7, 6.899], [7.77, 4.581, 5.576], [6.352, 8.117, 6.071], [4.83, 7.526, 5.926], [7.486, 4.412, 9.526], [5.87, 0.609, 10.58], [6.617, 2.027, 10.367], [3.028, 2.708, 6.198], [8.914, 8.857, 9.012], [8.786, 5.383, 9.238], [8.655, 2.882, 7.094], [9.354, 1.909, 9.578], [7.442, 6.151, 12.333], [4.93, 6.295, 12.972], [2.214, 2.134, 10.162], [9.228, 1.845, 11.218], [7.491, 9.409, 8.454], [9.236, 10.458, 5.367], [0.541, 7.594, 7.885], [1.786, 8.02, 10.977], [6.641, 9.567, 5.339], [3.904, 3.24, 8.546], [10.012, 4.357, 8.916], [6.662, 9.932, 9.796], [6.643, 8.289, 7.653], [3.992, 6.523, 9.764], [7.093, 3.508, 10.794], [1.826, 8.711, 12.398], [7.672, 0.173, 7.445], [9.289, 8.04, 12.6], [0.144, 10.117, 7.652], [0.609, 8.67, 5.484], [5.844, 3.1, 6.783], [0.024, 8.908, 8.733], [0.727, 7.261, 6.284], [7.322, 1.73, 5.259], [9.013, 6.53, 12.197], [1.613, 3.799, 11.986], [3.296, 5.248, 10.552], [1.306, 0.767, 5.727], [0.179, 10.134, 6.022], [4.108, 0.672, 13.289], [0.671, 2.4, 7.7], [9.931, 5.598, 13.24], [3.73, 6.478, 6.551], [7.495, 7.1, 5.525], [4.45, 0.82, 9.886], [7.357, 3.101, 6.165], [2.57, 0.42, 16.048], [2.324, 7.077, 15.602], [7.39, 7.351, 21.313], [1.112, 3.938, 17.568], [7.664, 7.136, 16.019], [8.538, 2.102, 21.741], [4.63, 1.875, 14.245], [8.864, 3.853, 19.928], [7.584, 2.116, 17.957], [10.322, 9.049, 17.976], [3.288, 5.598, 21.738], [0.89, 3.849, 19.735], [0.851, 9.101, 21.694], [1.118, 0.376, 17.509], [3.83, 9.266, 16.318], [8.54, 9.1, 21.741], [6.294, 3.856, 17.631], [6.139, 3.854, 19.728], [3.893, 2.035, 16.272], [0.921, 5.636, 14.623], [1.039, 7.384, 17.574], [7.391, 3.852, 21.314], [3.294, 9.105, 21.737], [6.098, 9.103, 21.682], [4.73, 9.104, 20.208], [7.678, 3.827, 16.043], [9.982, 9.102, 20.219], [3.293, 2.102, 21.737], [4.803, 3.922, 16.182], [3.61, 3.852, 19.92], [1.171, 6.499, 10.965], [10.34, 6.893, 15.889], [10.218, 3.988, 15.978], [3.614, 7.352, 19.928], [3.988, 9.786, 14.107], [4.73, 2.104, 20.208], [7.393, 0.35, 21.314], [0.849, 2.103, 21.696], [9.981, 2.103, 20.22], [2.143, 3.85, 21.318], [6.513, 0.368, 17.656], [2.288, 2.309, 17.572], [8.863, 7.355, 19.923], [6.093, 5.603, 21.685], [2.143, 7.352, 21.318], [6.14, 7.35, 19.726], [0.892, 7.355, 19.734], [4.975, 5.638, 18.065], [3.613, 0.354, 19.921], [4.832, 7.416, 16.098], [4.97, 9.096, 18.068], [2.148, 0.351, 21.319], [2.194, 4.37, 15.694], [6.36, 7.402, 17.572], [8.452, 3.222, 11.698], [10.294, 2.185, 18.075], [5.014, 2.129, 18.035], [0.846, 5.606, 21.686], [10.282, 0.577, 16.057], [8.536, 5.604, 21.737], [4.727, 5.601, 20.21], [3.695, 5.668, 16.444], [6.097, 2.105, 21.681], [2.288, 9.002, 17.601], [10.18, 5.607, 18.082], [8.76, 5.557, 16.516], [7.448, 5.564, 18.007], [8.866, 0.352, 19.928], [0.892, 0.351, 19.739], [6.141, 0.351, 19.728], [8.982, 2.173, 16.49], [9.977, 5.605, 20.214], [8.946, 9.081, 16.031], [5.092, 0.351, 16.272], [6.95, 1.57, 13.678], [10.35, 9.814, 12.383], [7.474, 9.148, 17.68], [2.746, 1.267, 12.568], [2.272, 5.676, 17.893], [3.514, 7.715, 13.525]]}, "structure_after_r2SCAN": {"cell_angstrom": [10.5, 10.5, 27.0], "elements": "O O O O Si O Si O O O O O Si O O Si Si Si O Si Si O O O Si O Si O O Si O O O Si O O O O O Si Si O O Si O O O O O Si Si O O O O O O Si Si O Si O O O Si Si O O Si O O Si O O Hf Hf O O O O O O O O O Hf Hf O Hf O Hf Hf Hf Hf O O Hf O Hf O O O O O O O O Hf Hf O Hf Hf Hf O O O Hf O O O O O O Hf O Hf O O O O O O Hf Hf O O O Hf O O O O Hf Hf Ca O Ca Ca O O O Ca", "tags": "10110000110111101011100100001110110111110001000101110100000011100101001011211212112221121211122221221211121222221122222121121111121221211112221211111111", "positions_angstrom": [[3.261, 7.827, 10.452], [8.443, 6.073, 7.8], [5.916, 4.162, 11.742], [5.496, 0.682, 12.063], [9.724, 2.888, 8.281], [2.887, 0.908, 7.986], [4.263, 3.494, 6.954], [10.034, 6.24, 5.79], [0.844, 9.076, 10.086], [8.191, 1.308, 15.359], [4.219, 4.968, 6.287], [9.129, 6.312, 10.485], [3.396, 1.833, 9.174], [5.388, 6.491, 10.64], [2.54, 5.932, 12.725], [7.697, 0.242, 5.811], [1.654, 2.277, 11.567], [8.454, 5.959, 6.167], [8.363, 0.687, 11.882], [2.036, 5.269, 11.362], [5.929, 5.791, 12.114], [3.634, 6.554, 8.148], [2.22, 6.694, 5.984], [0.17, 1.66, 11.768], [1.938, 1.7, 6.899], [7.77, 4.581, 5.576], [6.352, 8.117, 6.071], [4.83, 7.526, 5.926], [7.434, 4.525, 9.526], [5.907, 0.721, 10.472], [6.59, 2.147, 10.134], [3.028, 2.708, 6.198], [8.915, 8.859, 9.011], [8.788, 5.401, 9.231], [8.655, 2.882, 7.094], [9.315, 1.903, 9.528], [7.503, 6.072, 12.351], [5.125, 6.191, 13.436], [2.116, 2.187, 10.056], [9.143, 1.86, 11.151], [7.491, 9.409, 8.454], [9.236, 10.458, 5.367], [0.541, 7.594, 7.885], [1.691, 7.948, 10.946], [6.641, 9.567, 5.339], [3.904, 3.24, 8.546], [10.012, 4.357, 8.916], [6.644, 9.976, 9.75], [6.643, 8.289, 7.653], [3.978, 6.488, 9.776], [7.037, 3.572, 10.748], [1.628, 8.549, 12.41], [7.672, 0.173, 7.445], [9.076, 8.199, 12.36], [0.144, 10.117, 7.652], [0.609, 8.67, 5.484], [5.844, 3.1, 6.783], [0.024, 8.908, 8.733], [0.727, 7.261, 6.284], [7.322, 1.73, 5.259], [8.996, 6.655, 12.131], [1.434, 3.849, 11.847], [3.242, 5.12, 10.3], [1.306, 0.767, 5.727], [0.179, 10.134, 6.022], [4.135, 1.003, 13.044], [0.671, 2.4, 7.7], [10.092, 5.94, 13.149], [3.73, 6.478, 6.551], [7.495, 7.1, 5.525], [4.422, 0.856, 9.878], [7.357, 3.101, 6.165], [3.033, 1.053, 15.689], [2.773, 7.309, 14.959], [7.828, 7.97, 20.846], [1.643, 4.483, 17.188], [8.101, 7.756, 15.564], [8.975, 2.721, 21.274], [4.601, 2.343, 13.792], [9.302, 4.472, 19.461], [8.031, 2.716, 17.495], [10.774, 9.652, 17.548], [3.725, 6.217, 21.271], [1.328, 4.468, 19.268], [1.288, 9.72, 21.226], [1.555, 0.92, 17.08], [4.308, 9.903, 15.878], [8.977, 9.719, 21.274], [6.808, 4.432, 17.178], [6.576, 4.473, 19.261], [4.17, 2.783, 15.858], [1.329, 6.0, 14.305], [1.492, 7.9, 17.13], [7.828, 4.471, 20.847], [3.731, 9.724, 21.27], [6.535, 9.722, 21.215], [5.167, 9.723, 19.741], [8.245, 4.422, 15.604], [10.419, 9.721, 19.752], [3.73, 2.721, 21.27], [5.487, 4.44, 15.625], [4.047, 4.471, 19.453], [1.111, 6.444, 10.688], [10.812, 7.497, 15.445], [10.809, 4.606, 15.554], [4.051, 7.971, 19.461], [4.084, 10.071, 13.789], [5.167, 2.723, 19.74], [7.83, 0.969, 20.847], [1.286, 2.722, 21.229], [10.418, 2.722, 19.753], [2.58, 4.469, 20.851], [6.915, 0.979, 17.179], [2.721, 2.808, 17.344], [9.3, 7.974, 19.456], [6.53, 6.222, 21.218], [2.58, 7.971, 20.851], [6.577, 7.969, 19.259], [1.329, 7.974, 19.267], [5.412, 6.198, 17.538], [4.05, 0.974, 19.454], [5.248, 8.045, 15.666], [5.412, 9.791, 17.612], [2.585, 0.97, 20.852], [2.89, 4.555, 15.36], [6.784, 8.002, 17.109], [8.391, 3.243, 11.642], [10.712, 2.793, 17.618], [5.434, 2.736, 17.565], [1.283, 6.225, 21.219], [10.772, 1.18, 15.601], [8.973, 6.224, 21.27], [5.164, 6.22, 19.743], [4.294, 6.147, 15.787], [6.534, 2.724, 21.214], [2.707, 9.495, 17.017], [10.623, 6.206, 17.632], [9.216, 6.187, 16.04], [7.901, 6.185, 17.528], [9.303, 0.971, 19.461], [1.329, 0.97, 19.271], [6.578, 0.97, 19.261], [9.452, 2.754, 16.044], [10.414, 6.224, 19.746], [9.39, 9.691, 15.701], [5.594, 1.008, 15.66], [6.94, 1.828, 13.595], [10.263, 9.857, 12.274], [7.88, 9.743, 17.264], [2.672, 1.342, 12.395], [2.731, 6.243, 17.301], [3.806, 7.998, 12.992]]}, "run_times": ["melt and quench of 2 cells with the learned potential PET-MAD, 64 runs (152 atoms): 1,801 to 5,402 s each on 4 vCPUs (AMD EPYC, Intel Xeon).", "r²SCAN relaxation, 128 runs (152 atoms): 85 to 883 s each on 16 vCPUs (AMD EPYC, Intel Xeon).", "HSE06 single point, 4 runs (152 atoms): 352 to 643 s each on 16 vCPUs (AMD EPYC, Intel Xeon)."]}